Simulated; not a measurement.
{"formula": "Nb2Al", "space_group": "P4_2/mnm", "property": "vacancy", "of": {"defect": "Nb vacancy", "site": ["Nb", "8j", 0.1814, 0.1814, 0.2528], "charge": 0}, "method": {"name": "r²SCAN supercell, relaxed in a fixed cell", "program": "dft", "known_error": "In 25 pure metals the vacancy's energy was 0.3 eV from the measured one on average and up to 1.1 eV off; no alloy or metallic compound was checked, and of magnetic compounds only two oxides, whose O vacancies were 0.3 and 0.9 eV too high."}, "notes": ["It is in a supercell of 60 atoms that repeats every 10.3 Å.", "In the compound the chemical potential of Nb is at most its element's, and wherever it is lower, the vacancy costs less by as much.", "An element's sites are numbered in the order in which the structure lists them."], "structure": {"cell": {"a": 9.968, "c": 5.16}, "sites": [["Nb", "4f", 0.3961, 0.3961, 0], ["Nb", "8i", 0.1273, 0.465, 0], ["Nb", "8j", 0.1814, 0.1814, 0.2528], ["Al", "2a", 0, 0, 0], ["Al", "8i", 0.0669, 0.739, 0]], "relaxed_in": "r²SCAN", "starting_structure": "a calculated one from the Materials Project"}, "values": {"formation_energy_with_its_atom_put_in_its_element_eV": 2.89, "the_same_with_no_atom_moved_eV": 3.08, "element_as": "bcc Nb (space group Im-3m)", "change_of_net_moment_muB": 0.0}, "ground_state": {"method": "r²SCAN", "program": "dft", "energy_above_hull_meV_per_atom": 0, "magnetic_order": "none"}, "notes_on_the_results": {"notes": ["Of the sites that DFT relaxed, the cheapest is Nb3.", "Relaxing moves the nearest atoms: 2 Nb by 0.15 Å inwards on average; 5 Al by under 0.01 Å on average.", "A learned potential (PET-OMat) gave DFT its first guesses, and found no other low minimum by pushing the atoms around this vacancy. Also relaxed: Nb1, 0.17 eV higher (its largest move is Nb's 0.08 Å); Nb2, 0.52 eV higher (its largest move is Nb's 0.11 Å). Part of that comparison is only on the relaxation's coarser k-points."]}, "run_times": {"this_property": ["The learned potential PET-OMat, relaxations of a supercell with a vacancy (59 atoms, 3 defect positions): 21 s on 16 vCPUs (AMD EPYC).", "r²SCAN relaxation in a fixed cell, 4 runs (3×3×3 k-mesh): from 50 s (59 atoms, 5 steps) to 69 s (60 atoms, 4 steps) on 16 vCPUs (AMD EPYC), summing to 4.2 min.", "r²SCAN single point, 12 runs: from 26 s (30 atoms, 320 k-points) to 2.4 min (59 atoms, 160 k-points) on 16 vCPUs (AMD EPYC), summing to 15 min.", "r²SCAN single point (30 atoms, 54 k-points): 18 s on 4 vCPUs (AMD EPYC).", "Together these used 5.3 vCPU-hours.", "Its runs, timed or not, include those on the perfect crystal, but not any shared ones behind its element's energy."]}}